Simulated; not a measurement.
{"formula": "FeNi3Pt2", "space_group": "Fmmm", "property": "magnetic ground state among collinear orders", "method": {"name": "r²SCAN", "program": "dft", "known_error": "On metals of V to Ni other than oxides and halides in our tests, it told rightly whether a magnet has a net moment or is an antiferromagnet in 82 of 96, made strong magnets' net moments 14% too large on average, and gave moments to 13 of 22 that have no magnetic order. Its competing phases and elements may have used any of our builds. Put on one zero, their energies agreed within 0.13 meV per atom in nine of ten, but about one magnetic run in fifty ended in another state."}, "notes": ["The moments are spins alone, and a site's is that within a sphere whose radius is about 0.4 of its atom's shortest bond.", "A label such as Ni1 counts that element's sites, in the structure's order.", "The values with spin–orbit coupling rest on a further run, with no atom moved and the spins started along c. All the others leave it out.", "Moments that are too large can reverse the polarisation's sign, as they do in iron.", "r²SCAN puts the magnetic metals Cr, Fe and Co too low in energy beside many of their compounds, so one that has been made can seem unstable, most of all where that element is among its competing phases.", "In our tests r²SCAN made most magnetic metals' net moments too large, a few by over half. A weak moment can be several times too large, and even a large one may not be real."], "caution": "Some of these results are doubtful; see the notes after them.", "structure": {"cell": {"a": 5.237, "b": 8.191, "c": 14.106}, "sites": [["Fe", "8i", 0, 0, 0.166], ["Ni", "8i", 0, 0, 0.3329], ["Ni", "16m", 0, 0.2478, 0.4168], ["Pt", "8f", 0.25, 0.25, 0.25], ["Pt", "8g", 0.2497, 0, 0]], "relaxed_in": "r²SCAN", "starting_structure": "a calculated one from the Alexandria database"}, "values": {"magnetic_order": "ferromagnetic", "kind_of_order_is_decided_in_this_method": true, "net_moment_μB_per_formula_unit": 6.19, "magnetisation_T": 0.95, "site_moments_μB": {"Fe": 3.24, "Ni1": 0.79, "Ni2": 0.88, "Pt1": 0.36, "Pt2": 0.34}, "spin_polarisation_at_fermi_level_percent": -72, "with_spin_orbit": {"sizes_of_spin_moments_μB": {"Fe": 3.23, "Ni": 0.84, "Pt": 0.34}, "net_spin_moment_μB_per_formula_unit": 6.13}, "without_it_on_the_same_k_points": {"sizes_of_spin_moments_μB": {"Fe": 3.23, "Ni": 0.85, "Pt": 0.34}, "net_spin_moment_μB_per_formula_unit": 6.18}, "list_of_orders": [{"order": "parallel spins", "energy_meV_per_magnetic_atom": 0}, {"order": "spins opposed in none of the Fe–Fe pairs at 3.53 Å, all at 4.68 Å and none at 4.73 Å", "energy_meV_per_magnetic_atom": 38}, {"order": "spins opposed in half of the Fe–Fe pairs at 3.53 Å, none at 4.68 Å and none at 4.73 Å", "energy_meV_per_magnetic_atom": 44}, {"order": "spins opposed in all of the Fe–Fe pairs at 3.53 Å, none at 4.68 Å and all at 4.73 Å", "energy_meV_per_magnetic_atom": 55}]}, "ground_state": {"method": "r²SCAN", "program": "dft", "energy_above_hull_meV_per_atom": 124}, "notes_on_the_results": {"notes": ["By their coarse meshes of k-points, the list's energies can be several meV off.", "The polarisation is averaged over about 0.1 eV, and is negative since it favours the minority spin.", "This is the lowest state found from 13 collinear starts. The list's distances and energies, per Fe or Ni atom, are from rougher runs with fewer k-points, on the structure relaxed from parallel spins. With the two compared states relaxed and with the full k-points, the best other state lies 34 meV per Fe or Ni atom higher. The list leaves out further states, from +63 up."]}}